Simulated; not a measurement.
{"formula": "PrOBr", "space_group": "P4/nmm", "property": "point defect", "of": {"defect": "interstitial Br"}, "method": {"name": "r²SCAN+rVV10 supercell at one k-point, searched from several starting structures in PBEsol, corrected for its size, and set against HSE06's band edges", "program": "VASP 6.6.1, with our DFT code for the band edges and the permittivity, and pydefect 0.10.1 for the correction", "known_error": "This sort of defect wasn't checked systematically, but donors' levels deeper than 0.1 eV were 0.4 eV from measured ones on average, and anion vacancies' 0.6 eV, and localised holes were up to 0.8 eV too deep; formation energies were 0.5 eV off for Schottky and Frenkel pairs, nearly all in halides, and a like calculation of neutral oxygen vacancies was 0.8 eV off."}, "notes": ["Charges from +1 to −1 were calculated, in a supercell of 48 atoms whose images lie 11.0 Å apart. There, at one mean-value k-point, away from Γ, VASP relaxed twelve defect structures with PBEsol, and then, with r²SCAN+rVV10, the best at each charge that the defect held. A relaxation stops, often at its first step in the second functional, once it is predicted to gain under 4 meV more in the first or 8 meV in the second, and that gain is counted. One that runs out of steps may have up to 50 meV left. The size correction (after Kumagai and Oba) uses a static permittivity of 10.6 to 13.8 by axis.", "A real Pr ion may take a hole itself, and turn tetravalent, so a state or level that has holes on other atoms may not be real.", "Br₂ and O₂ are taken as no richer than at 1000 K and 1 bar, and all else is at 0 K.", "The remaining notes are on the crystal's structure and ground state.", "Pr is calculated as trivalent, with its 4f electrons held in the core, so their moment and levels are left out. Its PAW file is pslibrary's, regenerated with an added f projector that was set by agreement with VASP.", "Pr's filled 4f level can really lie above the anions' bands, and narrow the gap greatly.", "The gap in r²SCAN+rVV10 is usually too narrow, unless a real 4f level lies inside it."], "caution": "Some of these results are doubtful; see the notes after them.", "values": {"host_band_gap_eV": 5.53, "stable_charges": [1, 0, -1], "transition_levels": [{"charges": "+1/0", "above_valence_band_eV": null, "below_conduction_band_eV": null}, {"charges": "0/-1", "above_valence_band_eV": 2.14, "below_conduction_band_eV": 3.39, "kind": "hole localised at the defect"}], "formation_energy_with_fermi_level_at_valence_band_top_eV": {"+1": 2.98, "0": 4.84, "-1": 6.98}, "formation_energy_with_fermi_level_in_mid_gap_eV": 4.21, "growth_for_these_energies": {"favours_the_defect": "most", "chemical_potentials_from_elements_at_0_K_eV": {"Br": -1.08}, "in_equilibrium_with": ["Br₂ gas at 1000 K and 1 bar"]}, "opposite_growth": {"chemical_potentials_from_elements_at_0_K_eV": {"Br": -3.55}, "in_equilibrium_with": ["elemental Pr", "solid Pr₂O₃ from the Materials Project"], "adds_to_formation_energy_eV": 2.47}, "unpaired_electrons": {"+1": 0, "0": 1, "-1": 0}, "capture_of_a_carrier": {"charge_before": 0, "captures": "electron", "zero_phonon_line_eV": 3.39, "relaxation_energy_eV": 1.14, "mean_phonon_energy_meV": 24, "huang_rhys_factor": null, "classical_barrier_to_nonradiative_capture_eV": 1.12, "emission_peak_if_radiative_eV": 2.25, "emission_width_at_300_K_eV": 0.59}}, "structure": {"origin_choice": 2, "cell": {"a": 4.107, "c": 7.364}, "sites": [["Pr", "2c", 0.25, 0.25, 0.1613], ["O", "2a", 0.75, 0.25, 0], ["Br", "2c", 0.25, 0.25, 0.636]], "relaxed_in": "r²SCAN+rVV10", "starting_structure": "a measured one from the Crystallography Open Database"}, "ground_state": {"method": "r²SCAN+rVV10", "program": "our DFT code", "energy_above_hull_meV_per_atom": 0, "magnetic_order_without_4f_moments": "none"}, "notes_on_the_results": {"notes": ["Aligned by the mean electrostatic potential, HSE06's valence-band top lies 0.55 eV below r²SCAN+rVV10's, and its conduction-band bottom 0.22 eV above r²SCAN+rVV10's, whose gap is 4.76 eV with the supercell's settings. The 4f electrons of Pr are held in the core, so any band edge, level or trapping that they would bring is left out. Unless it is said below, a deep level stays put while those edges move, so its depth changes by that edge's shift.", "The level (+1/0) isn't settled, since if the localised hole comes out too deep, it comes out too near the valence band. The crossing (+1/−1) doesn't depend on that, and lies 2.00 eV above the valence-band top. At the level (0/−1) the hole is localised on a pair of Br that were 2.92 Å apart. Its energy is taken from the orbital that it empties, in the distorted cell with that orbital filled, since r²SCAN would spread it out, and moves with the valence-band top from r²SCAN to HSE06.", "At a charge of −1, it has 4 Br at 2.91 Å, 4 Pr at 3.11 to 3.15 Å and 2 O at 3.48 to 3.52 Å. At a charge of +1, it has 2 Br at 2.38 Å. At a charge of 0 the defect has the localised hole. It is shared by two Br, which close from 2.92 to 2.58 Å and hold 40% of its orbital each.", "The competing phases have Pr only as trivalent, so a real phase with another valence could raise the defect's least cost. From its element at 0 K, whatever else that would form, it costs 1.08 eV less.", "At a charge of 0 the defect can capture an electron from the conduction-band bottom, which frees 3.39 eV. The atoms then move, by 14.8 amu^½ Å in mass-weighted distance, and give 1.14 eV to phonons, so the emission peaks at 2.25 eV. Of that relaxation, 0.22 eV is the correction for the cell's size, mostly for the ions' polarisation beyond it. The motion and its forces are only those within the cell. By the forces that set off that motion, the phonons' mean energy is 24 meV, and so the Huang–Rhys factor is 48. That makes the band 0.38 eV wide at half its height in the cold, and 0.59 eV at 300 K. The two states' parabolas cross 1.1 eV up, which is the classical barrier to capture without light. Any error in HSE06's gap passes into these energies. Stiff modes rule the phonons' mean energy, and far softer ones the atoms' motion, so that Huang–Rhys factor can't be trusted. In our tests in GaN, this method's emission peaks were 0.15 to 0.9 eV too low.", "By this method a hole also traps itself in the perfect crystal, by 0.19 eV, so no more than the rest of its depth binds it to the defect.", "These numbers aren't settled, and are only for information. Counted from the valence-band top, the runs put the level (+1/0) at 1.86 eV.", "The charge 0 is stable by only 0.14 eV, which is within this method's error, so it may not be stable at all. Only its likeliest places were calculated, so a lower one may have been missed. Only the nearest neighbours are listed, so longer bonds may be left out. HSE06 often makes so wide a gap too narrow, by a few tenths of an eV or, in the widest, by over 2 eV, so levels may lie further from one edge or both than is given, and one just inside the true gap may be missed. The edges' error also passes into the formation energies of charged states, and of those with a shallow or localised carrier."]}, "run_times": {"this_property": ["Our DFT code, r²SCAN single point, 2 runs (6 atoms): 6 s (64 k-points) and 9 s (294 k-points) on 4 vCPUs (AMD EPYC).", "Our DFT code, r²SCAN single point with band energies, 3 runs (6 atoms): from 5 s (144 k-points, bands at 4 k-points) to 8 s (64 k-points, bands at 66 k-points) on 4 vCPUs (AMD EPYC), summing to 20 s.", "Our DFT code, HSE06 single point with band energies (6 atoms, 75 k-points, bands at 3 k-points): 34 s on 16 vCPUs (AMD EPYC).", "Our DFT code, r²SCAN DFPT Γ-point phonons, permittivity and Born charges with their ground state (6 atoms, 64 k-points, 64-point k-mesh for the field's response in a reduced basis, 288-point k-mesh for the sum of the electric susceptibility): 91 s on 4 vCPUs (AMD EPYC).", "pydefect, finite-size charge corrections, 21 runs: 1 to 4 s each on 4 vCPUs (AMD EPYC), summing to 56 s.", "Its runs, timed or not, include those on the perfect crystal, and any on an element, but not those behind its hull of competing phases."]}}